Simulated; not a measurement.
{"formula": "Hg3Te2Cl2", "space_group": "I2_13", "property": "dielectric response", "method": {"name": "r²SCAN perturbation theory for the field, and r²SCAN+rVV10 finite displacements for the vibrations, at 0 K", "program": "dft", "known_error": "In our tests against measurements, in r²SCAN, electronic permittivities of main-group and closed-shell compounds were typically 4% too high (65 crystals), and static ones from 20 to 40 were 16% off (20, mostly measured at room temperature)."}, "notes": ["The indices and the reflectance, at normal incidence, hold well below the gap and above the vibrations, and the polarisability is by Clausius and Mossotti's relation.", "Tensors have x along a and y in the plane of a and b, and a Born tensor is that of the atom at its site's listed position, with a row for each direction of the field.", "The listed frequencies are harmonic, at Γ and transverse, with each degenerate set given once. Stability away from Γ wasn't calculated.", "The static permittivity is for a cell that keeps its shape, so it leaves out any part from a piezoelectric strain.", "The values leave out spin–orbit coupling.", "The remaining notes are on the crystal's structure and ground state.", "The gap in r²SCAN+rVV10 is typically 20 to 30% too narrow, by our tests."], "caution": "Some of these results are doubtful; see the notes after them.", "structure": {"cell": {"a": 9.312}, "sites": [["Hg", "12b", 0.3129, 0, 0.25], ["Te", "8a", 0.2861, 0.2861, 0.2861], ["Cl", "8a", 0.0272, 0.0272, 0.0272]], "relaxed_in": "r²SCAN+rVV10", "starting_structure": "a measured one from the Crystallography Open Database"}, "values": {"static_permittivity": 20.6, "electronic_permittivity": 6.83, "ionic_permittivity": 13.8, "refractive_index": 2.61, "principal_refractive_indices": [2.613, 2.613, 2.613], "birefringence": 0.0, "reflectance_below_the_gap": 0.199, "electronic_polarisability_Å3_per_formula_unit": 31.8, "static_permittivity_tensor": [[20.6, 0, 0], [0, 20.6, 0], [0, 0, 20.6]], "electronic_permittivity_tensor": [[6.83, 0, 0], [0, 6.83, 0], [0, 0, 6.83]], "born_charges_e": [{"site": "Hg", "mean": 1.98, "tensor": [[1.59, 0, 0], [0, 2.41, -0.01], [0, -0.58, 1.96]]}, {"site": "Te", "mean": -0.97, "tensor": [[-0.97, 0.06, 0.31], [0.31, -0.97, 0.06], [0.06, 0.31, -0.97]]}, {"site": "Cl", "mean": -2.01, "tensor": [[-2.01, 0.09, 0.37], [0.37, -2.01, 0.09], [0.09, 0.37, -2.01]]}], "infrared_active_frequencies_cm-1": [12, 26, 41, 69, 90, 94, 112, 141, 173, 185], "permittivity_that_each_adds": [0.58, 2.08, 4.48, 0.13, 0.83, 4.0, 1.51, 0.04, 0.12, 0.05], "other_optical_frequencies_cm-1": [36, 42, 76, 95, 142, 142], "highest_polar_longitudinal_frequency_cm-1": 186}, "measured": ["Measured: refractive index 2.68 (at 700 nm, measured dispersion)."], "ground_state": {"method": "r²SCAN+rVV10", "program": "dft", "energy_above_hull_meV_per_atom": 0, "magnetic_order": "none"}, "notes_on_the_results": {"notes": ["Of the 13.8 that the ions add to the mean permittivity, 4.48 comes from the vibration at 41 cm⁻¹ (kinetic energy 71% Hg and 27% Te), 4.00 from that at 94 cm⁻¹ (76% Cl and 16% Te) and 2.08 from that at 26 cm⁻¹ (53% Hg and 46% Te). The lowest vibration that adds 0.1 or more is at 12 cm⁻¹ (98% Hg), and adds 0.58. The polar vibrations' mean frequency, weighted by what each adds and taken over inverse squares, is 36 cm⁻¹.", "The lowest optical vibration's kinetic energy is 98% Hg, and the highest one's 52% Hg and 47% Te.", "The lowest frequency is too near zero to tell whether the crystal would distort, since for such a vibration a real one under 20 cm⁻¹ can't be told from an imaginary one.", "The remaining notes are on the crystal's structure and ground state.", "An estimate puts this formula's other structure higher. It rests on a stored DFT result in the DFT code's r²SCAN, shifted by a fit to the scale of the DFT code's r²SCAN+rVV10. Only the shift depends on a structure that a learned potential relaxed."]}, "run_times": {"this_property": ["r²SCAN+rVV10 finite-difference Γ-point phonons with their ground state (14 atoms, 32 k-points): 53 s on 16 vCPUs (AMD EPYC).", "r²SCAN DFPT permittivity and Born charges with their ground state (14 atoms, 32 k-points, 108-point k-mesh for the density and further k-points of its own for the field's response): 58 s on 16 vCPUs (AMD EPYC).", "Together these used 30 vCPU-minutes."]}}